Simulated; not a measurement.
{"formula": "ErOs2", "space_group": "P6_3/mmc", "property": "relaxed structure and formation energy", "method": {"name": "r²SCAN", "program": "our DFT code", "known_error": "On compounds of trivalent lanthanides with 4f in the core in our tests, it missed measured volumes by 1.5% and five formation enthalpies by 0.1 eV per atom on average. Its competing phases and elements may have used one too. Put on one zero, their energies agreed within 0.13 meV per atom in nine of ten, but about one magnetic run in fifty ended in another state."}, "notes": ["A learned potential took the relaxation's first steps, and DFT finished it. No distortion of lower symmetry was looked for, except any that an order of spins or orbitals brings, so the crystal may be unstable against one.", "The values with spin–orbit coupling rest on a further run, with no atom moved. All the others leave it out. In our tests on six compounds, our DFT code and VASP differed by 0.01 eV per atom on average in the coupling's effect on the formation energy. The coupling's change in the states at the Fermi level is from a coarse mesh of k-points, which in our tests left it up to 0.06 per eV per atom off.", "The hull is built from a list of measured and predicted phases of these elements, in the same method. Most of those were relaxed by a learned potential and then loosely by DFT, which in a few left the potential's cell as it was.", "The states at the Fermi level are averaged over about 0.1 eV.", "A label such as Os1 counts that element's sites, in the structure's order.", "The formation energy is relative to hcp Er (taken without spin, though weak 5d moments would lower it by about 20 meV per atom) and hcp Os.", "Er is calculated as trivalent, with its 4f electrons held in the core, so their moment and levels are left out. Its PAW file is pslibrary's, regenerated with an added f projector that was set by agreement with VASP.", "Holding 4f in the core leaves false steps in formation energy from one lanthanide to the next. The energy above the hull mostly cancels these steps. A frozen 4f shell overstates the lanthanides' contraction. In our r²SCAN tests against measured cells, insulators' volumes were typically 2% too large with Pr or Nd and 1 to 2% too small with Dy to Tm, against 0.5% too large with Y, La or Lu.", "Its values with spin–orbit coupling are our DFT code's without it, plus the changes that VASP finds in r²SCAN, since our DFT code can't add it with our PAW files that hold 4f electrons in the core."], "structure": {"cell": {"a": 5.255, "c": 8.803}, "sites": [["Er", "4f", "1/3", "2/3", 0.0657], ["Os", "2a", 0, 0, 0], ["Os", "6h", 0.8281, 0.6562, 0.25]], "relaxed_in": "r²SCAN", "before_relaxation": {"source": "a calculated one from the Materials Project", "space_group": "P6_3/mmc", "cell": {"a": 5.32, "c": 8.772}, "sites": [["Er", "4f", "1/3", "2/3", 0.0656], ["Os", "2a", 0, 0, 0], ["Os", "6h", 0.8269, 0.6538, 0.25]]}}, "values": {"formation_energy_eV_per_atom": -0.408, "energy_above_hull_meV_per_atom": 0, "band_gap_eV": 0.0, "states_at_fermi_level_per_eV_per_atom": 1.01, "unenhanced_sommerfeld_coefficient_mJ_per_K2_per_mol_of_atoms": 2.39, "density_g_per_cm3": 17.28, "volume_Å3_per_atom": 17.54, "magnetic_order_without_4f_moments": "none", "formation_energy_with_spin_orbit_eV_per_atom": -0.453, "band_gap_with_spin_orbit_eV": 0.0, "states_at_fermi_level_with_spin_orbit_per_eV_per_atom": 0.97, "dimensions_of_bonding": 3, "is_polar": false, "nearest_neighbours_Å": {"Os–Os": 2.55, "Er–Os": 3.09}, "neighbours": {"Er": "12 Os (9 at 3.09 and 3 at 3.14 Å) and 4 Er (1 at 3.24 and 3 at 3.25 Å)", "Os1": "6 Os at 2.70 Å and 6 Er at 3.09 Å [icosahedron]", "Os2": "6 Os (2 at 2.55, 2 at 2.70 and 2 at 2.71 Å) and 6 Er (4 at 3.09 and 2 at 3.14 Å) [icosahedron]"}, "lowest_mixture_of_other_formulas": [{"formula": "ErOs3", "space_group": "R-3m", "share_of_atoms": 0.821, "formation_energy_eV_per_atom": -0.132, "structure_is_by_analogy": true}, {"formula": "Er5Os2", "space_group": "C2/c", "share_of_atoms": 0.179, "formation_energy_eV_per_atom": -0.354, "structure_is_by_analogy": true}], "energy_above_that_mixture_meV_per_atom": -237}, "notes_on_the_results": {"notes": ["Learned potentials relaxed some other structures of this formula and put them higher, and DFT didn't calculate them. The nearest is in space group Fd-3m, and is estimated to lie about 60 meV per atom higher.", "The relaxed crystal is itself among the listed phases, one from the Materials Project, and the Materials Project or the COD lists a sample in its space group.", "No lower state came from starting with parallel or opposed spins. The first, coarse run had moments, which died in the relaxation."]}, "run_times": {"relaxation_and_ground_state": ["The learned potential PET-OMat, first guess at the structure, which DFT may not use (12 atoms): 8 s on 4 vCPUs (AMD EPYC).", "Our DFT code, r²SCAN single point, 15 runs (12 atoms): from 9 s (192 k-points, light settings) to 37 s (196 k-points, spin-polarised, light settings) on 4 vCPUs (AMD EPYC), summing to 5.3 min.", "Our DFT code, r²SCAN single point, 4 runs (spin-polarised, light settings): from 22 s (12 atoms, 196 k-points) to 28 s (24 atoms, 96 k-points) on 16 vCPUs (AMD EPYC), summing to 98 s.", "Our DFT code, r²SCAN relaxation, 3 runs (12 atoms): from 14 s (600 k-points, 5 steps) to 23 s (245 k-points, spin-polarised, 6 steps) on 16 vCPUs (AMD EPYC), summing to 56 s.", "Our DFT code, r²SCAN single point with band energies (12 atoms, 320 k-points, bands at 125 k-points): 9 s on 16 vCPUs (AMD EPYC)."]}}